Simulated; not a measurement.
{"material": "amorphous As₄₄Te₃₇S₁₉", "family": "infrared chalcogenide glasses", "design": {"base": "As", "second": "Te", "second_percent": 37, "third": "S", "third_percent": 19, "fourth": null, "fourth_percent": 0}, "nominal_atomic_percent": {"As": 44.0, "S": 19.0, "Te": 37.0}, "method": "One cell of this glass, which learned potentials quenched from the melt and DFT then relaxed. One cell's values scatter about the glass's. The melts were cooled under a load, which was chosen to bring six trial glasses near their measured densities. So fast a quench leaves more disorder than a real glass has, and the composition may really crystallise or unmix. VASP then calculated the cells in r²SCAN+rVV10 at one k-point, without spin. A cell counts as relaxed if no force is over 0.15 eV/Å. A learned potential proposes how the ions follow a strain or a field, and directions in which it slides are pinned. That can leave one cell's modulus a fifth too high. The moduli are Voigt's averages, an upper bound. Neighbours are counted within 0.4 Å of the sum of their covalent radii but not across four-membered rings, and their means are over the atoms. The mean bond length averages each kind of bond's median. The formation energy is from the elements' crystals and molecules, whose runs had their own cutoff and k-meshes, with no correction. The electrons' responses are plain r²SCAN's. The spectrum is of independent electrons on a finer mesh, with the empty bands raised by HSE06's shift. Tauc's line is fitted where α is 100,000 to 400,000 per cm. The index is at 1550 nm, from that spectrum alone. The index leaves out the defects' absorption, below the Tauc gap or under 0.25 eV in r²SCAN. A nearly gapless cell's index can be a fifth from the others'.", "check_against_measurements": {"summary": "Against measurements on chalcogenide films and glasses, this method's mean error, and its root-mean-square error in a change, were: density 3% low and 4% (32 cases, and 1 with no value); Young's modulus 14% low and 20% (32 cases); index 7% high and 11% (18 cases); dielectric constant κ 4% high and 24% (8 cases, and 2 with no value); Tauc gap 22% low and 29% (27 cases). Over amorphous materials of all sorts, they were 1% high and 2% for 50 bond lengths, and 1% high and 13% for 53 coordination numbers. Between like materials the Tauc gap did no better than predicting no change. There were too few cases to judge dielectric constant κ. No formation energy or thermal conductivity was compared.", "properties": {"density": {"bar": "met", "least_change_taken_as_resolved": "10%"}, "Young's modulus": {"bar": "missed, with an error in a change of 20%, against a bar of 13% and 44% for predicting no change", "least_change_taken_as_resolved": "22%"}, "refractive index": {"bar": "missed, with an error in a change of 11%, against a bar of 3.5% and 22% for predicting no change", "least_change_taken_as_resolved": "13%"}, "mean bond length": {"bar": "missed, with an error in a change of 2.7% among films, against a bar of 2% and 22% for predicting no change", "least_change_taken_as_resolved": "4%"}, "mean coordination number": {"bar": "missed, with an error in a change of 13% (15% among films), against a bar of 10% and 69% for predicting no change", "least_change_taken_as_resolved": "17%"}}, "failed": {"Tauc gap, between like materials": "an error in a change of 29%, against a bar of 9% and 24% for predicting no change"}}, "atoms_in_the_cell": {"As": 44, "S": 19, "Te": 37}, "density_g_per_cm3": 4.778, "youngs_modulus_gpa": 18.158, "mean_coordination": 2.46, "mean_bond_length_angstrom": 2.526, "formation_energy_ev_per_atom": 0.049, "bulk_modulus_gpa": 15.661, "shear_modulus_gpa": 6.948, "failures": [], "structure_from_the_learned_potential": {"cubic_cell_side_angstrom": 14.378, "positions_angstrom": {"As": [[6.854, 5.625, 13.186], [3.531, 2.956, 5.094], [5.009, 11.861, 13.758], [14.144, 14.182, 3.095], [2.224, 3.414, 3.054], [8.807, 12.12, 11.929], [9.043, 2.406, 8.523], [7.367, 8.063, 4.802], [1.494, 2.84, 6.518], [5.602, 5.511, 3.058], [4.312, 7.572, 2.472], [5.852, 14.14, 1.76], [13.705, 5.841, 2.432], [5.178, 13.495, 10.815], [8.59, 3.834, 13.523], [2.202, 12.595, 5.315], [10.778, 10.363, 4.556], [8.544, 9.207, 6.673], [11.338, 2.925, 1.001], [9.037, 0.029, 0.124], [4.07, 6.763, 10.7], [13.767, 11.748, 3.424], [12.431, 3.84, 8.2], [7.711, 13.614, 8.59], [13.67, 1.811, 10.847], [7.87, 8.978, 11.006], [0.618, 11.19, 1.312], [10.528, 3.941, 9.79], [2.494, 1.725, 10.494], [4.168, 4.001, 1.661], [13.056, 8.564, 6.18], [13.337, 13.558, 13.725], [7.153, 11.227, 6.36], [5.252, 8.856, 8.193], [12.081, 8.373, 3.851], [0.257, 12.966, 6.803], [1.194, 7.654, 8.835], [11.932, 7.076, 10.09], [0.066, 5.668, 0.076], [7.982, 4.107, 5.444], [1.532, 5.711, 3.602], [7.475, 0.562, 4.846], [9.423, 3.633, 2.393], [0.094, 8.15, 13.95]], "S": [[4.966, 14.019, 12.992], [4.317, 6.787, 8.461], [4.66, 1.142, 9.973], [5.681, 13.793, 3.98], [13.29, 1.694, 8.62], [7.714, 2.966, 1.039], [2.026, 7.747, 10.943], [13.364, 11.323, 14.109], [8.269, 10.166, 12.941], [6.611, 11.556, 8.52], [0.598, 8.927, 1.648], [4.378, 12.419, 1.458], [1.954, 14.064, 3.623], [7.357, 7.92, 8.103], [6.74, 2.628, 4.225], [7.738, 12.934, 1.266], [11.597, 11.678, 2.874], [10.261, 12.747, 13.548], [12.161, 10.657, 6.323]], "Te": [[5.302, 8.913, 11.618], [6.179, 8.689, 0.961], [10.819, 0.522, 2.03], [2.9, 3.247, 12.688], [0.523, 2.425, 14.026], [2.561, 11.152, 12.928], [8.788, 6.657, 11.764], [11.848, 8.334, 13.871], [7.76, 9.863, 2.942], [2.571, 3.746, 8.805], [13.534, 9.132, 9.56], [1.508, 14.145, 14.037], [13.893, 5.234, 9.973], [5.043, 9.306, 5.573], [10.352, 6.568, 4.574], [3.346, 6.202, 0.408], [9.366, 6.227, 1.947], [2.126, 10.026, 7.743], [10.682, 6.489, 7.866], [11.203, 2.192, 11.72], [9.501, 12.963, 6.779], [5.666, 4.141, 11.302], [13.721, 13.494, 11.045], [2.845, 12.226, 10.345], [10.053, 2.565, 6.045], [13.212, 0.361, 5.495], [7.16, 4.162, 7.941], [11.445, 13.235, 9.145], [4.554, 5.374, 5.455], [0.349, 5.184, 5.888], [6.104, 0.649, 7.079], [10.618, 10.952, 10.389], [1.211, 8.972, 5.336], [2.566, 14.143, 7.428], [12.874, 3.426, 3.069], [11.957, 5.581, 13.471], [7.656, 2.154, 11.706]]}}, "structure_relaxed_by_dft": {"cubic_cell_side_angstrom": 14.419, "positions_angstrom": {"As": [[6.914, 5.6, 13.192], [3.567, 2.944, 5.057], [5.053, 11.805, 13.759], [14.329, 14.158, 3.166], [2.26, 3.451, 3.012], [8.928, 12.175, 11.89], [8.877, 2.411, 8.624], [7.757, 7.994, 4.86], [1.539, 2.758, 6.534], [5.517, 5.784, 3.203], [4.139, 7.772, 2.531], [5.981, 14.205, 1.528], [13.729, 5.802, 2.429], [5.155, 13.396, 10.745], [8.606, 3.761, 13.573], [2.23, 12.596, 5.509], [10.925, 10.303, 4.657], [8.609, 9.37, 6.76], [11.439, 2.903, 0.963], [9.184, 14.418, 0.054], [4.224, 6.876, 10.702], [13.942, 11.722, 3.519], [12.206, 4.06, 8.317], [7.62, 13.629, 8.374], [13.633, 1.799, 10.746], [7.961, 9.041, 11.063], [0.66, 11.117, 1.335], [10.351, 3.915, 9.983], [2.547, 1.706, 10.477], [4.254, 4.182, 1.718], [13.115, 8.45, 6.373], [13.529, 13.553, 13.672], [7.012, 11.173, 6.098], [5.244, 8.978, 8.151], [12.226, 8.289, 3.991], [0.199, 12.967, 6.898], [1.232, 7.706, 9.001], [11.94, 7.193, 10.219], [0.13, 5.614, 0.089], [8.031, 4.256, 5.498], [1.508, 5.707, 3.667], [7.466, 0.748, 4.706], [9.557, 3.632, 2.406], [0.109, 8.093, 14.03]], "S": [[5.049, 13.928, 12.927], [4.297, 6.897, 8.46], [4.734, 1.062, 9.966], [5.686, 14.101, 3.774], [13.197, 1.899, 8.533], [7.788, 2.986, 1.103], [2.103, 7.622, 11.099], [13.364, 11.352, 14.278], [8.404, 10.242, 12.964], [6.384, 11.653, 8.228], [0.468, 8.856, 1.721], [4.494, 12.482, 1.418], [2.077, 14.082, 3.799], [7.368, 8.058, 8.132], [6.786, 2.867, 4.174], [7.879, 12.958, 1.225], [11.75, 11.709, 3.069], [10.432, 12.81, 13.452], [12.212, 10.555, 6.515]], "Te": [[5.36, 9.131, 11.5], [6.12, 8.756, 1.081], [10.905, 0.468, 1.986], [2.921, 3.179, 12.671], [0.605, 2.243, 14.002], [2.602, 11.057, 12.959], [8.819, 6.665, 11.785], [11.892, 8.208, 13.927], [7.947, 9.805, 2.965], [2.612, 3.733, 8.808], [13.617, 9.199, 9.766], [1.619, 14.033, 14.163], [13.829, 5.334, 10.081], [5.092, 9.367, 5.495], [10.276, 6.593, 4.589], [3.271, 6.314, 0.457], [9.41, 6.218, 1.922], [2.111, 10.079, 7.888], [10.654, 6.748, 7.968], [11.181, 2.036, 11.647], [9.542, 13.181, 6.671], [5.729, 4.196, 11.223], [13.697, 13.49, 10.95], [2.715, 12.303, 10.392], [10.016, 2.658, 6.236], [13.316, 0.379, 5.515], [7.058, 4.233, 7.951], [11.3, 13.39, 8.97], [4.42, 5.385, 5.55], [0.215, 4.949, 5.84], [6.052, 0.698, 6.899], [10.505, 11.021, 10.079], [1.228, 8.902, 5.509], [2.477, 14.129, 7.675], [12.913, 3.378, 3.101], [11.994, 5.443, 13.614], [7.377, 2.056, 11.98]]}}, "run_times": ["melt and quench on a learned NEP in LAMMPS, and an anneal on PET-MAD-S 1.6, 6 runs (100 atoms): 722 to 1,131 s each on 4 vCPUs (AMD EPYC, Intel Xeon).", "r²SCAN+rVV10 relaxation in VASP, 6 runs (100 atoms): 628 to 2,440 s each on 16 vCPUs (AMD EPYC, Intel Xeon).", "r²SCAN response to a field in VASP, with no result, 2 runs: 116 to 177 s each on 16 vCPUs (AMD EPYC).", "r²SCAN+rVV10 elastic constants in VASP, 6 runs (100 atoms): 1,129 to 1,614 s each on 16 vCPUs (AMD EPYC).", "HSE06 levels in VASP, 4 runs (100 atoms): 181 to 226 s each on 16 vCPUs (AMD EPYC, Intel Xeon).", "r²SCAN optical spectrum in VASP, 4 runs (100 atoms): 470 to 962 s each on 16 vCPUs (AMD EPYC, Intel Xeon).", "r²SCAN response to a field in VASP, 2 runs (100 atoms): 1,763 to 3,040 s each on 16 vCPUs (AMD EPYC, Intel Xeon).", "r²SCAN+rVV10 force constants in VASP, 2 runs (100 atoms): 729 to 810 s each on 16 vCPUs (AMD EPYC)."]}